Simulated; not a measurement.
{"formula": "Hf4Fe7Si6", "space_group": "Im-3m", "property": "magnetic ground state among collinear orders", "method": {"name": "r²SCAN", "program": "dft", "known_error": "On metals of V to Ni other than oxides and halides in our tests, it told rightly whether a magnet has a net moment or is an antiferromagnet in 82 of 96, made strong magnets' net moments 14% too large on average, and gave moments to 13 of 22 that have no magnetic order. Its competing phases and elements may have used any of our builds. Put on one zero, their energies agreed within 0.13 meV per atom in nine of ten, but about one magnetic run in fifty ended in another state."}, "notes": ["The moments are spins alone, and a site's is that within a sphere whose radius is about 0.4 of its atom's shortest bond.", "A label such as Fe1 counts that element's sites, in the structure's order.", "The values with spin–orbit coupling rest on a further run, with no atom moved and the spins started along c. All the others leave it out.", "Moments that are too large can reverse the polarisation's sign, as they do in iron.", "r²SCAN puts the magnetic metals Cr, Fe and Co too low in energy beside many of their compounds, so one that has been made can seem unstable, most of all where that element is among its competing phases.", "In our tests r²SCAN made most magnetic metals' net moments too large, a few by over half. A weak moment can be several times too large, and even a large one may not be real."], "caution": "Some of these results are doubtful; see the notes after them.", "structure": {"cell": {"a": 7.722}, "sites": [["Hf", "8c", 0.25, 0.25, 0.25], ["Fe", "2a", 0, 0, 0], ["Fe", "12d", 0.25, 0, 0.5], ["Si", "12e", 0.3217, 0, 0]], "relaxed_in": "r²SCAN", "starting_structure": "a calculated one from the Alexandria database"}, "values": {"magnetic_order": "ferrimagnetic", "kind_of_order_is_decided_in_this_method": true, "net_moment_μB_per_formula_unit": 5.53, "magnetisation_T": 0.28, "site_moments_μB": {"Hf": -0.11, "Fe1": -2.08, "Fe2": 1.45, "Si": -0.03}, "spin_polarisation_at_fermi_level_percent": -56, "with_spin_orbit": {"sizes_of_spin_moments_μB": {"Fe": {"from": 1.43, "to": 2.09}}, "net_spin_moment_μB_per_formula_unit": 5.35}, "without_it_on_the_same_k_points": {"sizes_of_spin_moments_μB": {"Fe": {"from": 1.43, "to": 2.1}}, "net_spin_moment_μB_per_formula_unit": 5.35}, "list_of_orders": [{"order": "the ground state's order (spins opposed in none of the Fe2–Fe2 pairs at 2.73 Å and all of the Fe1–Fe2 pairs at 4.32 Å)", "energy_meV_per_magnetic_atom": 0}, {"order": "spins opposed in 1/3 of the Fe2–Fe2 pairs at 2.73 Å and half of the Fe1–Fe2 pairs at 4.32 Å", "energy_meV_per_magnetic_atom": 21}, {"order": "spins opposed in half of the Fe2–Fe2 pairs at 2.73 Å and 2/3 of the Fe1–Fe2 pairs at 4.32 Å", "energy_meV_per_magnetic_atom": 44}, {"order": "spins opposed in all of the Fe2–Fe2 pairs at 2.73 Å and half of the Fe1–Fe2 pairs at 4.32 Å", "energy_meV_per_magnetic_atom": 103}]}, "ground_state": {"method": "r²SCAN", "program": "dft", "energy_above_hull_meV_per_atom": 69}, "notes_on_the_results": {"notes": ["By their coarse meshes of k-points, the list's energies can be several meV off.", "The polarisation is averaged over about 0.1 eV, and is negative since it favours the minority spin.", "Spins are parallel out to 3.86 Å, and opposed in all of the Fe1–Fe2 pairs at 4.32 Å and in none of the Fe2–Fe2 pairs at 4.73 Å.", "This is the lowest state found from 19 collinear starts. The list's distances and energies, per Fe, are from rougher runs with fewer k-points, on the structure relaxed from parallel spins. Some spins of a parallel start turned over by themselves, so there is no relaxed parallel state to compare with. The list leaves out further states, from +70 up."]}}